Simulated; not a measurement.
{"series": "Capture at the levels of Be_Si in α-quartz SiO₂", "what_changes": "the charge", "about": "These values are gathered from the members' own records, and the series may have further members that aren't given here. A pair of members is compared in the methods that have both. The methods disagree on it if two put it in opposite orders, each by more than any stated margin, and it's otherwise too close to tell if one is within that margin. Signs are counted likewise. A percentage is null where the mean size is within the margin. Agreement between methods doesn't show that they're right.", "quantities": [{"quantity": "the level above the valence band, in eV", "methods_and_checks": ["DFT, in supercells of 120 to 224 sites, with the screened hybrid HSE06, r²SCAN with 1/ε∞ of exact exchange (DD-r²SCAN), the middle-range hybrid HISS and plain r²SCAN. Each has its own band edges and its own curves, along the line between the two charges' minima. A small v is a vacancy. HSE06's levels passed their lab check, missing 55 measured ones, mostly in Si, Ge and GaN, by 0.13 eV on average (10% of the gap), while HISS's and r²SCAN's failed it. HSE06's differences within a host missed by 0.14 eV, nearly their own mean size, its only three in oxides were about 0.4 eV too shallow, and no gate oxide or silicon nitride was checked."], "members": [{"member": "(+1/0)", "note": "Its own record has further notes.", "HSE06": 0.69, "DD-r²SCAN": 2.31, "HISS": 1.18, "r²SCAN": 0.14}, {"member": "(0/-1)", "note": "Its own record has further notes.", "HSE06": 2.23, "HISS": 3.01}, {"member": "(-1/-2)", "note": "Its own record has further notes.", "HSE06": 3.44, "HISS": 4.01}], "agreement": {"margin": 0.03, "all methods": {"on_each_member's_sign": {"agree": 3, "disagree": 0}, "on_each_pair's_order": {"agree": 3, "disagree": 0}}, "HISS against HSE06": {"on_each_member's_sign": {"agree": 3, "disagree": 0}, "on_each_pair's_order": {"agree": 3, "disagree": 0}, "mean_difference": 0.613, "mean_absolute_difference_as_percent_of_the_mean_size": 28.9, "mean_absolute_difference_in_changes_between_members_as_percent_of_their_mean_size": 10.5}}}, {"quantity": "the mean of the two charges' relaxation energies, in eV", "methods_and_checks": ["DFT, in supercells of 120 to 224 sites, with the screened hybrid HSE06, r²SCAN with 1/ε∞ of exact exchange (DD-r²SCAN), the middle-range hybrid HISS and plain r²SCAN. Each has its own band edges and its own curves, along the line between the two charges' minima. A small v is a vacancy. These missed their lab check: 20 in HSE06, mostly in GaN, were too large by 0.17 eV on average (53% of their mean), as an offset and not a factor, though changes within a host were good to 28%."], "members": [{"member": "(+1/0)", "note": "Its own record has further notes. HSE06's and r²SCAN's rest on an extended curve.", "HSE06": 1.21, "DD-r²SCAN": 1.68, "HISS": 1.54}, {"member": "(0/-1)", "note": "Its own record has further notes.", "HSE06": 3.46, "HISS": 4.22}, {"member": "(-1/-2)", "note": "Its own record has further notes.", "HSE06": 1.28, "HISS": 1.59}]}, {"quantity": "the classical barrier to capturing an electron, in eV, where the level is in the gap and the curves give one under 2.5", "methods_and_checks": ["DFT, in supercells of 120 to 224 sites, with the screened hybrid HSE06, r²SCAN with 1/ε∞ of exact exchange (DD-r²SCAN), the middle-range hybrid HISS and plain r²SCAN. Each has its own band edges and its own curves, along the line between the two charges' minima. A small v is a vacancy. These missed their lab check: half of 16 in HSE06 were 0.12 to 2.3 eV where the measured activation energy is under 0.09, so a high one doesn't show that the real capture is slow."], "members": [{"member": "(+1/0)", "note": "Its own record has further notes. HSE06's is over 2.5."}, {"member": "(0/-1)", "note": "Its own record has further notes. HSE06's and HISS's rest on an extended curve.", "HSE06": 0.03, "HISS": 0.03}, {"member": "(-1/-2)", "note": "Its own record has further notes."}]}, {"quantity": "the classical barrier to capturing a hole, in eV, where the level is in the gap and the curves give one under 2.5", "methods_and_checks": ["DFT, in supercells of 120 to 224 sites, with the screened hybrid HSE06, r²SCAN with 1/ε∞ of exact exchange (DD-r²SCAN), the middle-range hybrid HISS and plain r²SCAN. Each has its own band edges and its own curves, along the line between the two charges' minima. A small v is a vacancy. These missed their lab check: half of 16 in HSE06 were 0.12 to 2.3 eV where the measured activation energy is under 0.09, so a high one doesn't show that the real capture is slow."], "members": [{"member": "(+1/0)", "note": "Its own record has further notes. HSE06's, DD-r²SCAN's, HISS's and r²SCAN's rest on an extended curve.", "HSE06": 0.04, "HISS": 0.02}, {"member": "(0/-1)", "note": "Its own record has further notes.", "HSE06": 0.02, "HISS": 0.01}, {"member": "(-1/-2)", "note": "Its own record has further notes. HSE06's is not found, as the level stops moving. HISS's rests on an extended curve. In HSE06 the carrier moves to other atoms on the way to the valence band, and the curves follow it."}]}]}